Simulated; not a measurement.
{"formula": "Zr2ON2", "space_group": "P1", "property": "band gap", "method": {"name": "HSE06, without phonons or spin–orbit coupling, but for the values that name the coupling", "program": "dft", "known_error": "In our tests on 150 semiconductors to which it gave 1 to 4 eV, HSE06 missed the measured gap by 0.3 eV on average, and was up to about 1 eV too narrow in ionic ones."}, "notes": ["Coordinates of k are in the reciprocal axes of the conventional cell."], "values": {"band_gap_eV": 2.91, "gap_type": "indirect", "valence_top_at": "zone-boundary point k = (0.5, −0.5, 0.5)", "conduction_bottom_at": "Γ", "least_direct_gap_eV": 2.95, "least_direct_gap_at": "Γ", "band_gap_with_spin_orbit_eV": 2.91}, "structure": {"cell": {"a": 8.762, "b": 8.778, "c": 8.803, "alpha": 109.57, "beta": 109.33, "gamma": 109.35}, "sites": [["Zr", "1a", 0, 0, 0], ["Zr", "1a", 0.0008, 0.4909, 0.4975], ["Zr", "1a", 0.0343, 0.7042, 0.246], ["Zr", "1a", 0.2158, 0.1814, 0.4654], ["Zr", "1a", 0.2426, 0.4533, 0.2082], ["Zr", "1a", 0.2614, 0.9633, 0.7174], ["Zr", "1a", 0.2931, 0.7507, 0.9748], ["Zr", "1a", 0.4719, 0.2232, 0.1897], ["Zr", "1a", 0.4891, 0.9302, 0.429], ["Zr", "1a", 0.5029, 0.4303, 0.9378], ["Zr", "1a", 0.5298, 0.7067, 0.7553], ["Zr", "1a", 0.7147, 0.6716, 0.4691], ["Zr", "1a", 0.7391, 0.4628, 0.715], ["Zr", "1a", 0.7434, 0.967, 0.2202], ["Zr", "1a", 0.7817, 0.2553, 0.9661], ["Zr", "1a", 0.9566, 0.2133, 0.684], ["O", "1a", 0.024, 0.495, 0.7665], ["O", "1a", 0.2011, 0.9498, 0.942], ["O", "1a", 0.2127, 0.1983, 0.7309], ["O", "1a", 0.4807, 0.708, 0.4915], ["O", "1a", 0.7447, 0.0012, 0.9894], ["O", "1a", 0.7614, 0.9263, 0.4537], ["O", "1a", 0.9709, 0.9159, 0.2025], ["O", "1a", 0.9745, 0.7437, 0.4821], ["N", "1a", 0.0096, 0.4548, 0.2529], ["N", "1a", 0.0227, 0.2201, 0.943], ["N", "1a", 0.2338, 0.6873, 0.1685], ["N", "1a", 0.2579, 0.2303, 0.2595], ["N", "1a", 0.2801, 0.7243, 0.7032], ["N", "1a", 0.2886, 0.9731, 0.4889], ["N", "1a", 0.4728, 0.4293, 0.6722], ["N", "1a", 0.4909, 0.4796, 0.1886], ["N", "1a", 0.5141, 0.6964, 0.9923], ["N", "1a", 0.518, 0.184, 0.9517], ["N", "1a", 0.5219, 0.0071, 0.2296], ["N", "1a", 0.7066, 0.1903, 0.6814], ["N", "1a", 0.7216, 0.4217, 0.4476], ["N", "1a", 0.7815, 0.5101, 0.9895], ["N", "1a", 0.7928, 0.7381, 0.7522], ["N", "1a", 0.9874, 0.2324, 0.4492]], "relaxed_in": "r²SCAN", "starting_structure": "a calculated one from the Materials Project"}, "ground_state": {"method": "r²SCAN", "program": "dft", "energy_above_hull_meV_per_atom": 0, "band_gap_eV": 2.2, "magnetic_order": "none"}, "notes_on_the_results": {"notes": ["Spin–orbit coupling doesn't change the gap in r²SCAN on this structure, and so is taken not to change HSE06's."]}, "run_times": {"this_property": ["HSE06 single point with band energies (40 atoms, 3×3×3 k-mesh, bands at 10 k-points): 4.1 min on 32 vCPUs (Intel Xeon).", "r²SCAN+SOC single point with band energies (40 atoms, 3×3×3 k-mesh, with a search for the band edges over many further k-points): 3.2 min on 16 vCPUs (AMD EPYC).", "Together these used 3.1 vCPU-hours.", "Of these, the runs added for a study of the band edges with spin–orbit coupling (methods run: r²SCAN+SOC) used 52 vCPU-minutes.", "A calculation may also rest on runs that weren't added for it."]}}